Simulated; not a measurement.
{"formula": "LaNi12B6", "space_group": "Cmc2_1", "property": "the elastic constants, and the bulk, shear and Young's moduli, in HSE06", "method": {"name": "small strains in HSE06, starting from the crystal as relaxed in HSE06", "program": "dft", "run_in": "HSE06", "in_general": "The crystal is relaxed in HSE06, with D3 dispersion if its ground state is in HSE06+D3 or has layers, chains or molecules, and strained slightly along each independent direction, in its magnetic order. Each cell's atoms are relaxed on a coarse k-mesh, and r²SCAN's change of stress on a fine one corrects for that, except in magnetic, correlated or nearly gapless insulators. The moduli are Hill's means at 0 K. The DFT code relaxes the crystal and each strained cell's atoms, and gives the stresses. Our own scripts combine them and fit the constants.", "caveats": ["Those differ slightly, which adds to the error of any difference between the runs, and can by itself fail a check."]}, "caution": "Some of these results are doubtful; see the notes after them.", "structure": {"cell": {"a": 9.498, "b": 7.356, "c": 11.022}, "sites": [["La", "4a", 0, 0.1682, 0.0014], ["Ni", "4a", 0, 0.2217, 0.4002], ["Ni", "4a", 0, 0.4323, 0.584], ["Ni", "8b", 0.1296, 0.0115, 0.2435], ["Ni", "8b", 0.133, 0.3307, 0.7639], ["Ni", "8b", 0.133, 0.3416, 0.2257], ["Ni", "8b", 0.1823, 0.1904, 0.5621], ["Ni", "8b", 0.1907, 0.4676, 0.4325], ["B", "4a", 0, 0.173, 0.6638], ["B", "4a", 0, 0.4817, 0.3352], ["B", "8b", 0.2058, 0.1929, 0.3768], ["B", "8b", 0.2115, 0.4676, 0.6133]], "relaxed_in": "HSE06", "starting_structure": "a measured one from the Crystallography Open Database"}, "values": {"bulk_modulus_in_HSE06_in_GPa": 196, "shear_modulus_in_HSE06_in_GPa": 96, "Young's_modulus_in_HSE06_in_GPa": 247}, "notes_on_the_results": {"notes": ["The DFT code strained the relaxed crystal in HSE06. Its largest moment is 0.55 μB. Its stresses are corrected for a coarse k-mesh by runs of r²SCAN. r²SCAN has next to no gap there, so a second coarse mesh checks that correction. HSE06 is poor for d metals. In a magnetic alloy or element, HSE06 has several states of the d orbitals, and one of lower symmetry may lie below this one. In our tests in HSE06 one did in four of eight such metals, by 0.04 to 0.21 eV per atom.", "Elastic constants in GPa (atoms relaxed under strains of about 2%, x along a and y in the plane of a and b): C₁₁ = 350, C₁₂ = 125, C₁₃ = 140, C₂₂ = 332, C₂₃ = 122, C₃₃ = 307, C₄₄ = 105, C₅₅ = 102, C₆₆ = 74.8.", "A polycrystal, by Hill's mean: bulk modulus 196 GPa, shear modulus 95.8 GPa, Young's modulus 247 GPa, Poisson's ratio 0.29.", "The constants are rough, as the moments change abruptly under strain.", "With 18 k-points on the coarse mesh in place of 16, the bulk and shear moduli are 196 and 96.0 GPa, and single strains' stiffnesses move by up to 2%.", "Held at HSE06's lattice and not its own, and with its atoms relaxed, r²SCAN gives a bulk modulus of 207 GPa and a shear modulus of 102 GPa."], "on_the_method": {"caveats": ["The DFT code strained the relaxed crystal in HSE06. Its largest moment is 0.55 μB. Its stresses are corrected for a coarse k-mesh by runs of r²SCAN.", "The constants are rough, as the moments change abruptly under strain.", "With 18 k-points on the coarse mesh in place of 16, the bulk and shear moduli are 196 and 96.0 GPa, and single strains' stiffnesses move by up to 2%.", "r²SCAN has next to no gap there, so a second coarse mesh checks that correction. HSE06 is poor for d metals. In a magnetic alloy or element, HSE06 has several states of the d orbitals, and one of lower symmetry may lie below this one. In our tests in HSE06 one did in four of eight such metals, by 0.04 to 0.21 eV per atom."]}}, "run_times": {"this_calculation": ["r²SCAN relaxation in a fixed cell for the elastic constants, 14 runs (38 atoms, 320 k-points, spin-polarised): from 24 min (7 steps) to 2.8 h (6 steps) on 16 vCPUs, summing to 22 h.", "HSE06 relaxation in a fixed cell for the elastic constants, 7 runs (38 atoms, 16 k-points, spin-polarised): from 37 min to 83 min (both of those: 6 steps) on 32 vCPUs, summing to 6.2 h.", "r²SCAN single point for the elastic constants, 14 runs (38 atoms, 16 k-points, spin-polarised): 98 s to 3.7 min each on 4 vCPUs (Intel Xeon), summing to 35 min.", "r²SCAN single point for the elastic constants, 12 runs (38 atoms, 18 k-points, spin-polarised): 16 to 51 s each on 16 vCPUs, summing to 6.0 min.", "r²SCAN single point for the elastic constants, 14 runs (38 atoms, 320 k-points, spin-polarised): 9.4 to 38 min each on 16 vCPUs, summing to 5.3 h.", "HSE06 single point for the elastic constants, 7 runs (38 atoms, 18 k-points, spin-polarised): 13 min to 1.8 h each on 32 vCPUs, summing to 7.0 h.", "Together these used 855 vCPU-hours."]}}